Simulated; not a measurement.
{"formula": "Rb5O2I", "space_group": "Cmcm", "property": "orbital make-up of the electronic states", "method": {"name": "r²SCAN+rVV10, with Löwdin's projections of the states", "program": "our DFT code", "known_error": "In our tests on 61 crystals, our DFT code and VASP agreed within 0.05 eV on a centre and 1 point on a share nine times in ten, but another choice of orbitals often changes a share by 10 to 60% of itself, and typically moves a centre by 0.1 eV, or by 0.3 for an early metal's d and 0.7 for a metal's p."}, "notes": ["Our DFT code projects the states on free atoms' orbitals, made orthogonal by Löwdin's method, and our own script averages over energy, so counts and shares are approximate.", "A shell's centre is the mean energy of the middle 80% of its filled states, over all its element's atoms, and its marks are the means around their 10% and 90% points. Its count includes its share of the bonds, so a formally empty shell has one too.", "What a shell has below the lowest energy that is counted, as in the 2s bands of N, O and F, is left out, so its count can be short.", "Energies are from the valence-band top, and states are counted down to −12 eV, or −17 for Rb 4p. A shell may have gaps between its marks, so its centre is a mean and needn't be a level. Weight in a distant band can pull a mark far out, and the centre too.", "The shares of the highest filled and the lowest empty state are means over any states that are degenerate with them. Those within 0.3 eV can differ, since a flatter band nearby can outweigh that state.", "These states are calculated without spin–orbit coupling, which would split I 5p and Rb 4p."], "caution": "Some of these results are doubtful; see the notes after them.", "values": {"filled_shells": {"Rb 4p": {"electrons_per_atom": 6.0, "centre_eV": -11.33, "lower_mark_eV": -11.8, "upper_mark_eV": -10.9}, "O 2p": {"electrons_per_atom": 5.4, "centre_eV": -0.33, "lower_mark_eV": -0.6, "upper_mark_eV": -0.1}, "I 5p": {"electrons_per_atom": 5.7, "centre_eV": -3.7, "lower_mark_eV": -3.8, "upper_mark_eV": -3.6}}, "shares_within_0.3_eV_of_the_valence_band_top_percent": {"O 2p": 91, "the rest": 9}, "shares_within_0.3_eV_of_the_conduction_band_bottom_percent": {"O 2p": 4, "I 5p": 1, "the rest": 95}, "shares_of_the_highest_filled_state_percent": {"O 2p": 93, "the rest": 7}, "shares_of_the_lowest_empty_state_percent": {"O 2p": 1, "the rest": 99}}, "structure": {"cell": {"a": 5.805, "b": 12.729, "c": 14.367}, "sites": [["Rb", "4c", 0, 0.1892, 0.25], ["Rb", "8f", 0, 0.053, 0.6084], ["Rb", "8f", 0, 0.3347, 0.5264], ["O", "8f", 0, 0.1459, 0.0589], ["I", "4c", 0, 0.4836, 0.25]], "relaxed_in": "r²SCAN+rVV10", "starting_structure": "a calculated one from the Alexandria database"}, "ground_state": {"method": "r²SCAN+rVV10", "program": "our DFT code", "energy_above_hull_meV_per_atom": 67, "magnetic_order": "none"}, "notes_on_the_results": {"notes": ["The highest energy at which Rb 4p holds most of the states is −10.80 eV, and the next band begins 6.95 eV above that.", "The rest of the states lies in shells that aren't named, such as most elements' outer s, or in no orbital, as between the atoms. At the conduction-band bottom it is so large that the named shells are a poor description. Most metals' empty p shells aren't projected on, so their neighbours' counts and shares take in part of that weight.", "The remaining notes are on the crystal's structure and ground state.", "At its size, the gap in r²SCAN+rVV10 is typically 20 to 40% too narrow, by our tests, and can be under half the real one."]}, "run_times": {"this_property": ["Our DFT code, r²SCAN+rVV10 single point with density of states (16 atoms, 108 k-points, 484-point k-mesh for the density of states): 81 s on 16 vCPUs (Intel Xeon)."]}}